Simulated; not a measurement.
{"formula": "Ca2MgIr3", "space_group": "P6_3/mmc", "property": "a calculation that gave no result", "of": {"calculation": "magnetocrystalline anisotropy", "settings": {"functional": "r2SCAN", "self-consistent": false}}, "method": {"name": "magnetocrystalline anisotropy, for the crystal as relaxed in r²SCAN", "program": "dft"}, "caution": "The crystal's structure or ground state is in some doubt; see the notes after the results.", "structure": {"cell": {"a": 5.468, "c": 8.57}, "sites": [["Ca", "4f", "1/3", "2/3", 0.0717], ["Mg", "2a", 0, 0, 0], ["Ir", "6h", 0.8277, 0.6554, 0.25]], "relaxed_in": "r²SCAN", "starting_structure": "a calculated one from the Open Quantum Materials Database"}, "ground_state": {"method": "r²SCAN", "program": "dft", "energy_above_hull_meV_per_atom": 29, "magnetic_order": "ferromagnetic", "kind_of_order_is_decided_in_this_method": false}, "notes_on_the_results": {"notes": ["The anisotropy is not settled, since the spins' response to spin–orbit coupling could not be solved.", "The remaining notes are on the crystal's structure and ground state.", "The magnetic order is undecided, since the lowest states are too close to rank with confidence. DFT often gives a metal weak moments that the real one lacks, so this one's may not be real.", "The moments vanish in a run with spin–orbit coupling, so the magnetic order that is given may exist only without it."]}, "run_times": {"this_calculation": ["r²SCAN single point with force-theorem magnetic anisotropy, stopped by an error (12 atoms, 245 k-points, spin-polarised): 44 s on 16 vCPUs (Intel Xeon)."]}}